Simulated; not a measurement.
{"formula": "Al9Si2O16(BO3)", "space_group": "Cm", "property": "infrared spectrum", "method": {"name": "r²SCAN, from the harmonic vibrations at Γ and the Born charges", "program": "dft", "known_error": "In our tests of r²SCAN on 200 measured infrared and Raman lines of 41 crystals, half of the frequencies were within 1.6% and nine in ten within 7%, soft ones worst, but no intensity was compared with a measurement."}, "notes": ["By symmetry, the optical modes are 54A′ + 36A″, seen in both Raman and infrared spectra.", "Only a few kinds of bond are examined in naming a mode's motion, so it may also stretch others.", "The lines are at their harmonic, transverse frequencies. Stability away from Γ wasn't calculated. Intensities are areas, averaged over directions and for a mole of the formula as it's written. A relative one has the largest as 100. Brackets give the direction of the field that is absorbed. Only the main shares of the kinetic energy are given.", "The remaining notes are on the crystal's structure and ground state.", "The gap in r²SCAN is typically 20 to 30% too narrow, by our tests."], "caution": "Some of these results are doubtful; see the notes after them.", "values": {"infrared_active_lines": 90, "strongest_line_cm-1": 758, "its_intensity_km_per_mol": 2050, "total_intensity_km_per_mol": 24162, "highest_polar_longitudinal_frequency_cm-1": 1391, "lines": [{"frequency_cm-1": 142, "symmetry": "A′ (⊥ b)", "relative_intensity": 1, "raman_active": true, "kinetic_energy": "O 63%, Al 31%"}, {"frequency_cm-1": 158, "symmetry": "A′ (⊥ b)", "relative_intensity": 0, "raman_active": true, "kinetic_energy": "O 67%, Al 23%"}, {"frequency_cm-1": 170, "symmetry": "A′ (⊥ b)", "relative_intensity": 4, "raman_active": true, "kinetic_energy": "O 68%, Al 26%"}, {"frequency_cm-1": 171, "symmetry": "A″ (∥ b)", "relative_intensity": 0, "raman_active": true, "kinetic_energy": "O 68%, Al 21%"}, {"frequency_cm-1": 195, "symmetry": "A″ (∥ b)", "relative_intensity": 4, "raman_active": true, "kinetic_energy": "O 88%"}, {"frequency_cm-1": 196, "symmetry": "A′ (⊥ b)", "relative_intensity": 0, "raman_active": true, "kinetic_energy": "O 82%, Al 16%"}, {"frequency_cm-1": 205, "symmetry": "A″ (∥ b)", "relative_intensity": 0, "raman_active": true, "kinetic_energy": "Al 52%, O 41%"}, {"frequency_cm-1": 218, "symmetry": "A′ (⊥ b)", "relative_intensity": 3, "raman_active": true, "kinetic_energy": "O 51%, Al 41%"}, {"frequency_cm-1": 222, "symmetry": "A″ (∥ b)", "relative_intensity": 0, "raman_active": true, "kinetic_energy": "O 54%, Al 30%"}, {"frequency_cm-1": 223, "symmetry": "A′ (⊥ b)", "relative_intensity": 1, "raman_active": true, "kinetic_energy": "O 64%, Al 21%"}, {"frequency_cm-1": 236, "symmetry": "A′ (⊥ b)", "relative_intensity": 1, "raman_active": true, "kinetic_energy": "O 65%, Al 29%"}, {"frequency_cm-1": 249, "symmetry": "A″ (∥ b)", "relative_intensity": 2, "raman_active": true, "kinetic_energy": "O 65%, Al 33%"}, {"frequency_cm-1": 250, "symmetry": "A′ (⊥ b)", "relative_intensity": 10, "raman_active": true, "kinetic_energy": "O 62%, Al 33%"}, {"frequency_cm-1": 257, "symmetry": "A″ (∥ b)", "relative_intensity": 0, "raman_active": true, "kinetic_energy": "Al 55%, O 42%"}, {"frequency_cm-1": 261, "symmetry": "A′ (⊥ b)", "relative_intensity": 5, "raman_active": true, "kinetic_energy": "O 52%, Al 45%"}, {"frequency_cm-1": 262, "symmetry": "A″ (∥ b)", "relative_intensity": 0, "raman_active": true, "kinetic_energy": "O 60%, Al 38%"}, {"frequency_cm-1": 262, "symmetry": "A″ (∥ b)", "relative_intensity": 0, "raman_active": true, "kinetic_energy": "O 82%, Al 18%"}, {"frequency_cm-1": 278, "symmetry": "A″ (∥ b)", "relative_intensity": 0, "raman_active": true, "kinetic_energy": "O 70%, Al 25%"}, {"frequency_cm-1": 290, "symmetry": "A′ (⊥ b)", "relative_intensity": 5, "raman_active": true, "kinetic_energy": "O 59%, Al 35%"}, {"frequency_cm-1": 301, "symmetry": "A″ (∥ b)", "relative_intensity": 1, "raman_active": true, "kinetic_energy": "Al 71%, O 28%"}, {"frequency_cm-1": 311, "symmetry": "A′ (⊥ b)", "relative_intensity": 3, "raman_active": true, "kinetic_energy": "O 61%, Al 28%"}, {"frequency_cm-1": 316, "symmetry": "A″ (∥ b)", "relative_intensity": 0, "raman_active": true, "kinetic_energy": "Al 60%, O 34%"}, {"frequency_cm-1": 323, "symmetry": "A′ (⊥ b)", "relative_intensity": 2, "raman_active": true, "kinetic_energy": "O 72%, Al 19%"}, {"frequency_cm-1": 328, "symmetry": "A″ (∥ b)", "relative_intensity": 0, "raman_active": true, "kinetic_energy": "Al 50%, O 43%"}, {"frequency_cm-1": 340, "symmetry": "A′ (⊥ b)", "relative_intensity": 5, "raman_active": true, "kinetic_energy": "O 72%, Al 26%"}, {"frequency_cm-1": 350, "symmetry": "A″ (∥ b)", "relative_intensity": 0, "raman_active": true, "kinetic_energy": "O 58%, Al 41%"}, {"frequency_cm-1": 351, "symmetry": "A′ (⊥ b)", "relative_intensity": 12, "raman_active": true, "kinetic_energy": "O 52%, Al 37%"}, {"frequency_cm-1": 359, "symmetry": "A′ (⊥ b)", "relative_intensity": 1, "raman_active": true, "kinetic_energy": "O 65%, Al 28%"}, {"frequency_cm-1": 361, "symmetry": "A″ (∥ b)", "relative_intensity": 0, "raman_active": true, "kinetic_energy": "Al 50%, O 48%"}, {"frequency_cm-1": 371, "symmetry": "A″ (∥ b)", "relative_intensity": 6, "raman_active": true, "kinetic_energy": "O 56%, Al 43%"}, {"frequency_cm-1": 371, "symmetry": "A′ (⊥ b)", "relative_intensity": 2, "raman_active": true, "kinetic_energy": "Al 51%, O 39%"}, {"frequency_cm-1": 386, "symmetry": "A′ (⊥ b)", "relative_intensity": 6, "raman_active": true, "kinetic_energy": "Al 49%, O 47%"}, {"frequency_cm-1": 397, "symmetry": "A′ (⊥ b)", "relative_intensity": 5, "raman_active": true, "kinetic_energy": "O 70%, Al 25%"}, {"frequency_cm-1": 397, "symmetry": "A″ (∥ b)", "relative_intensity": 0, "raman_active": true, "kinetic_energy": "O 62%, Al 29%"}, {"frequency_cm-1": 399, "symmetry": "A′ (⊥ b)", "relative_intensity": 24, "raman_active": true, "kinetic_energy": "O 67%, Al 29%"}, {"frequency_cm-1": 416, "symmetry": "A′ (⊥ b)", "relative_intensity": 0, "raman_active": true, "kinetic_energy": "O 59%, Si 23%, Al 18%"}, {"frequency_cm-1": 425, "symmetry": "A″ (∥ b)", "relative_intensity": 0, "raman_active": true, "kinetic_energy": "O 85%"}, {"frequency_cm-1": 427, "symmetry": "A′ (⊥ b)", "relative_intensity": 4, "raman_active": true, "kinetic_energy": "O 66%, Al 29%"}, {"frequency_cm-1": 431, "symmetry": "A′ (⊥ b)", "relative_intensity": 14, "raman_active": true, "kinetic_energy": "O 72%, Al 24%"}, {"frequency_cm-1": 433, "symmetry": "A″ (∥ b)", "relative_intensity": 0, "raman_active": true, "kinetic_energy": "O 88%"}, {"frequency_cm-1": 443, "symmetry": "A′ (⊥ b)", "relative_intensity": 2, "raman_active": true, "kinetic_energy": "O 61%, Al 23%"}, {"frequency_cm-1": 468, "symmetry": "A′ (⊥ b)", "relative_intensity": 2, "raman_active": true, "kinetic_energy": "O 52%, Al 38%"}, {"frequency_cm-1": 472, "symmetry": "A″ (∥ b)", "relative_intensity": 0, "raman_active": true, "kinetic_energy": "O 82%"}, {"frequency_cm-1": 476, "symmetry": "A′ (⊥ b)", "relative_intensity": 99, "raman_active": true, "kinetic_energy": "Al 60%, O 35%"}, {"frequency_cm-1": 479, "symmetry": "A″ (∥ b)", "relative_intensity": 3, "raman_active": true, "kinetic_energy": "O 76%, Al 21%"}, {"frequency_cm-1": 495, "symmetry": "A″ (∥ b)", "relative_intensity": 52, "raman_active": true, "kinetic_energy": "O 72%, Al 25%"}, {"frequency_cm-1": 507, "symmetry": "A′ (⊥ b)", "relative_intensity": 64, "raman_active": true, "kinetic_energy": "Al 57%, O 40%"}, {"frequency_cm-1": 521, "symmetry": "A″ (∥ b)", "relative_intensity": 8, "raman_active": true, "kinetic_energy": "O 64%, Al 27%"}, {"frequency_cm-1": 521, "symmetry": "A′ (⊥ b)", "relative_intensity": 28, "raman_active": true, "kinetic_energy": "Al 49%, O 43%"}, {"frequency_cm-1": 539, "symmetry": "A′ (⊥ b)", "relative_intensity": 0, "raman_active": true, "kinetic_energy": "Al 53%, O 42%"}, {"frequency_cm-1": 548, "symmetry": "A″ (∥ b)", "relative_intensity": 57, "raman_active": true, "kinetic_energy": "O 60%, Al 37%"}, {"frequency_cm-1": 561, "symmetry": "A′ (⊥ b)", "relative_intensity": 13, "raman_active": true, "kinetic_energy": "Al 66%, O 31%"}, {"frequency_cm-1": 576, "symmetry": "A″ (∥ b)", "relative_intensity": 74, "raman_active": true, "kinetic_energy": "O 66%, Al 32%"}, {"frequency_cm-1": 585, "symmetry": "A″ (∥ b)", "relative_intensity": 12, "raman_active": true, "kinetic_energy": "O 68%, Al 26%"}, {"frequency_cm-1": 587, "symmetry": "A′ (⊥ b)", "relative_intensity": 8, "raman_active": true, "kinetic_energy": "Al 48%, O 31%, Si 20%"}, {"frequency_cm-1": 595, "symmetry": "A′ (⊥ b)", "relative_intensity": 11, "raman_active": true, "kinetic_energy": "Al 64%, O 29%"}, {"frequency_cm-1": 600, "symmetry": "A″ (∥ b)", "relative_intensity": 4, "raman_active": true, "kinetic_energy": "O 77%, Al 21%"}, {"frequency_cm-1": 609, "symmetry": "A′ (⊥ b)", "relative_intensity": 0, "raman_active": true, "kinetic_energy": "Al 70%, O 24%"}, {"frequency_cm-1": 621, "symmetry": "A″ (∥ b)", "relative_intensity": 0, "raman_active": true, "kinetic_energy": "O 78%, Al 17%"}, {"frequency_cm-1": 630, "symmetry": "A″ (∥ b)", "relative_intensity": 0, "raman_active": true, "kinetic_energy": "O 73%, Al 15%"}, {"frequency_cm-1": 643, "symmetry": "A′ (⊥ b)", "relative_intensity": 0, "raman_active": true, "kinetic_energy": "Al 42%, O 32%, Si 24%"}, {"frequency_cm-1": 647, "symmetry": "A′ (⊥ b)", "relative_intensity": 6, "raman_active": true, "kinetic_energy": "O 58%, Al 38%"}, {"frequency_cm-1": 653, "symmetry": "A″ (∥ b)", "relative_intensity": 1, "raman_active": true, "kinetic_energy": "O 64%, Al 27%"}, {"frequency_cm-1": 675, "symmetry": "A′ (⊥ b)", "relative_intensity": 10, "raman_active": true, "kinetic_energy": "O 55%, B 35%", "motion": "bends BO₃ groups"}, {"frequency_cm-1": 683, "symmetry": "A′ (⊥ b)", "relative_intensity": 3, "raman_active": true, "kinetic_energy": "O 52%, Al 29%"}, {"frequency_cm-1": 714, "symmetry": "A″ (∥ b)", "relative_intensity": 0, "raman_active": true, "kinetic_energy": "O 82%", "motion": "bends BO₃ groups"}, {"frequency_cm-1": 720, "symmetry": "A′ (⊥ b)", "relative_intensity": 28, "raman_active": true, "kinetic_energy": "O 70%, Al 22%"}, {"frequency_cm-1": 738, "symmetry": "A′ (⊥ b)", "relative_intensity": 13, "raman_active": true, "kinetic_energy": "O 75%, Al 16%"}, {"frequency_cm-1": 747, "symmetry": "A″ (∥ b)", "relative_intensity": 16, "raman_active": true, "kinetic_energy": "Al 50%, O 41%"}, {"frequency_cm-1": 752, "symmetry": "A′ (⊥ b)", "relative_intensity": 7, "raman_active": true, "kinetic_energy": "O 64%, Al 18%, B 17%"}, {"frequency_cm-1": 758, "symmetry": "A′ (⊥ b)", "relative_intensity": 100, "raman_active": true, "kinetic_energy": "O 73%, Al 25%"}, {"frequency_cm-1": 764, "symmetry": "A′ (⊥ b)", "relative_intensity": 18, "raman_active": true, "kinetic_energy": "O 70%, Al 22%"}, {"frequency_cm-1": 778, "symmetry": "A″ (∥ b)", "relative_intensity": 0, "raman_active": true, "kinetic_energy": "O 54%, Al 46%"}, {"frequency_cm-1": 801, "symmetry": "A′ (⊥ b)", "relative_intensity": 21, "raman_active": true, "kinetic_energy": "O 74%, Al 22%"}, {"frequency_cm-1": 842, "symmetry": "A″ (∥ b)", "relative_intensity": 43, "raman_active": true, "kinetic_energy": "O 64%, Al 36%"}, {"frequency_cm-1": 842, "symmetry": "A′ (⊥ b)", "relative_intensity": 2, "raman_active": true, "kinetic_energy": "O 81%, Al 17%"}, {"frequency_cm-1": 872, "symmetry": "A′ (⊥ b)", "relative_intensity": 4, "raman_active": true, "kinetic_energy": "O 85%"}, {"frequency_cm-1": 886, "symmetry": "A′ (⊥ b)", "relative_intensity": 8, "raman_active": true, "kinetic_energy": "O 81%"}, {"frequency_cm-1": 889, "symmetry": "A″ (∥ b)", "relative_intensity": 34, "raman_active": true, "kinetic_energy": "O 70%, Si 29%", "motion": "stretches Si–O"}, {"frequency_cm-1": 920, "symmetry": "A″ (∥ b)", "relative_intensity": 36, "raman_active": true, "kinetic_energy": "O 60%, Si 40%", "motion": "stretches Si–O"}, {"frequency_cm-1": 922, "symmetry": "A′ (⊥ b)", "relative_intensity": 3, "raman_active": true, "kinetic_energy": "O 81%"}, {"frequency_cm-1": 925, "symmetry": "A′ (⊥ b)", "relative_intensity": 17, "raman_active": true, "kinetic_energy": "O 75%, Si 20%", "motion": "stretches Si–O"}, {"frequency_cm-1": 933, "symmetry": "A′ (⊥ b)", "relative_intensity": 12, "raman_active": true, "kinetic_energy": "O 87%"}, {"frequency_cm-1": 941, "symmetry": "A′ (⊥ b)", "relative_intensity": 15, "raman_active": true, "kinetic_energy": "O 77%, Si 16%", "motion": "stretches Si–O"}, {"frequency_cm-1": 987, "symmetry": "A′ (⊥ b)", "relative_intensity": 17, "raman_active": true, "kinetic_energy": "O 73%, Si 21%", "motion": "stretches Si–O"}, {"frequency_cm-1": 995, "symmetry": "A′ (⊥ b)", "relative_intensity": 7, "raman_active": true, "kinetic_energy": "O 92%", "motion": "stretches B–O symmetrically"}, {"frequency_cm-1": 1092, "symmetry": "A′ (⊥ b)", "relative_intensity": 42, "raman_active": true, "kinetic_energy": "O 75%, Si 22%", "motion": "stretches Si–O"}, {"frequency_cm-1": 1138, "symmetry": "A′ (⊥ b)", "relative_intensity": 42, "raman_active": true, "kinetic_energy": "O 76%, Si 20%", "motion": "stretches Si–O"}, {"frequency_cm-1": 1232, "symmetry": "A″ (∥ b)", "relative_intensity": 58, "raman_active": true, "kinetic_energy": "B 74%, O 25%", "motion": "stretches B–O antisymmetrically"}, {"frequency_cm-1": 1359, "symmetry": "A′ (⊥ b)", "relative_intensity": 51, "raman_active": true, "kinetic_energy": "B 69%, O 30%", "motion": "stretches B–O antisymmetrically"}]}, "structure": {"cell": {"a": 14.981, "b": 5.745, "c": 7.605, "beta": 92.49}, "sites": [["Al", "2a", 0, 0, 0], ["Al", "2a", 0.0448, 0, 0.6464], ["Al", "2a", 0.1971, 0, 0.9845], ["Al", "2a", 0.309, 0, 0.4632], ["Al", "2a", 0.5414, 0, 0.643], ["Al", "4b", 0.1243, 0.2432, 0.3139], ["Al", "4b", 0.3637, 0.2472, 0.7969], ["Si", "2a", 0.4507, 0, 0.1424], ["Si", "2a", 0.6962, 0, 0.9706], ["B", "2a", 0.7701, 0, 0.5111], ["O", "2a", 0.0599, 0, 0.2047], ["O", "2a", 0.0966, 0, 0.8592], ["O", "2a", 0.197, 0, 0.3887], ["O", "2a", 0.2909, 0, 0.8582], ["O", "2a", 0.3799, 0, 0.2914], ["O", "2a", 0.4264, 0, 0.6912], ["O", "2a", 0.5539, 0, 0.2223], ["O", "2a", 0.6158, 0, 0.8258], ["O", "2a", 0.696, 0, 0.4016], ["O", "2a", 0.7934, 0, 0.8804], ["O", "2a", 0.9412, 0, 0.7556], ["O", "4b", 0.0603, 0.2471, 0.5225], ["O", "4b", 0.1942, 0.269, 0.0966], ["O", "4b", 0.308, 0.2905, 0.5681], ["O", "4b", 0.4374, 0.23, 0.0128]], "relaxed_in": "r²SCAN", "starting_structure": "a calculated one from the Materials Project"}, "ground_state": {"method": "r²SCAN", "program": "dft", "energy_above_hull_meV_per_atom": 12, "magnetic_order": "none"}, "notes_on_the_results": {"notes": ["The second strongest line, at 476 cm⁻¹, is 99% as strong as the strongest, so a small error could make them change places.", "The Born charges, as means over directions and each element's atoms, are 2.86 for Al, 3.23 for Si, 2.21 for B and −1.81 for O. A line's dipole needn't follow from the mean Born charges, since their principal values run from 2.25 to 3.29 for Al, from 0.80 to 2.96 for B and from −2.94 to −0.94 for O."]}, "run_times": {"this_property": ["r²SCAN DFPT Γ-point phonons, permittivity and Born charges with their ground state (31 atoms, 36 k-points, further k-points of its own for the field's response): 85 s on 16 vCPUs (AMD EPYC)."]}}